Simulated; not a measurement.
{"formula": "La2Pt3P", "space_group": "Fmmm", "property": "Bader charges", "method": {"name": "r²SCAN, with Bader's analysis of the density", "program": "our DFT code", "known_error": "In our tests on over 100 crystals, our DFT code's and VASP's mean charges of an element differed by 0.01 e in the median, and by about 0.3 e at most, in perchlorates, where our DFT code's match a calculation with all the electrons."}, "notes": ["A Bader charge is not an oxidation state: in a salt it's usually smaller, and in an alloy it also counts how the atoms share the space.", "Our own script averages the atoms' charges, and gives any maximum of the density on a bond between two like atoms of a non-metal or metalloid to those atoms.", "Electrons between the atoms, as in an electride, count as an atom's unless the density has a maximum there.", "The values leave out spin–orbit coupling."], "values": {"mean_charges_e": {"La": 1.72, "Pt": -0.96, "P": -0.56}, "mean_basin_volumes_Å3": {"La": 20.5, "Pt": 24.1, "P": 19.3}}, "structure": {"cell": {"a": 8.139, "b": 8.664, "c": 15.043}, "sites": [["La", "8f", 0.25, 0.25, 0.25], ["La", "8g", 0.2391, 0, 0], ["Pt", "8i", 0, 0, 0.1763], ["Pt", "16m", 0, 0.2357, 0.4123], ["P", "8i", 0, 0, 0.3342]], "relaxed_in": "r²SCAN", "starting_structure": "a calculated one from the Alexandria database"}, "ground_state": {"method": "r²SCAN", "program": "our DFT code", "energy_above_hull_meV_per_atom": 27, "magnetic_order": "none"}, "notes_on_the_results": {"notes": ["The remaining notes are on the crystal's structure and ground state.", "Spin–orbit coupling takes the ground state's density of states at the Fermi level from 0.39 to 0.28 per eV per atom."]}, "run_times": {"this_property": ["Our DFT code, r²SCAN single point with Bader charges (12 atoms, 360 k-points): 14 s on 16 vCPUs (AMD EPYC)."]}}